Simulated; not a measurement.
{"formula": "AuVSe2", "space_group": "P6_3/mmc", "property": "magnetic ground state among collinear orders", "method": {"name": "r²SCAN", "program": "dft", "known_error": "On insulators without a U in our tests, it told rightly whether a magnet has a net moment or is an antiferromagnet in 124 of 135, missed measured ordered moments by 0.4 μB on average, and gave an order to 9 of 22 that really have none. Its competing phases and elements may have used any of our builds. Put on one zero, their energies agreed within 0.13 meV per atom in nine of ten, but about one magnetic run in fifty ended in another state."}, "notes": ["The moments are spins alone, and a site's is that within a sphere whose radius is about 0.4 of its atom's shortest bond.", "The values with spin–orbit coupling rest on a further run, with no atom moved and the spins started along c. All the others leave it out."], "caution": "Some of these results are doubtful; see the notes after them.", "values": {"magnetic_order": "antiferromagnetic", "kind_of_order_is_decided_in_this_method": true, "net_moment_μB_per_formula_unit": 0.0, "site_moments_μB": {"V": [1.52, -1.52], "Se": [0.03, -0.03]}, "with_spin_orbit": {"sizes_of_spin_moments_μB": {"V": 1.52}}, "without_it_on_the_same_k_points": {"sizes_of_spin_moments_μB": {"V": 1.52}}, "list_of_orders": [{"order": "the ground state's order (spins opposed in 2/3 of the V–V pairs at 3.50 Å, 1/3 at 6.07 Å and half at 8.11 Å)", "energy_meV_per_magnetic_atom": -184}, {"order": "spins opposed in 2/3 of the V–V pairs at 3.50 Å, 1/3 at 6.07 Å and 1/3 at 8.11 Å", "energy_meV_per_magnetic_atom": -183}, {"order": "spins opposed in 2/3 of the V–V pairs at 3.50 Å, 2/3 at 6.07 Å and half at 8.11 Å", "energy_meV_per_magnetic_atom": -160}, {"order": "spins opposed in 2/3 of the V–V pairs at 3.50 Å, 2/3 at 6.07 Å and 1/3 at 8.11 Å", "energy_meV_per_magnetic_atom": -154}, {"order": "parallel spins", "energy_meV_per_magnetic_atom": 0}]}, "structure": {"cell": {"a": 3.502, "c": 15.716}, "sites": [["Au", "2a", 0, 0, 0], ["V", "2c", "1/3", "2/3", 0.25], ["Se", "4e", 0, 0, 0.1545]], "relaxed_in": "r²SCAN", "starting_structure": "a calculated one from the Alexandria database"}, "ground_state": {"method": "r²SCAN", "program": "dft", "energy_above_hull_meV_per_atom": 69}, "notes_on_the_results": {"notes": ["By their coarse meshes of k-points, the list's energies can be several meV off.", "Spins are opposed in 2/3 of the V–V pairs at 3.50 Å.", "This is the lowest state found from 17 collinear starts. The list's distances and energies, per V, are from rougher runs with fewer k-points, on one structure close to the final one. With the two compared states relaxed and with the full k-points, this state lies 122 meV per V below the state without moments. In the list, the states at −154 and 0 are metals.", "By our own fit to the orders' energies, the V–V pairs at 3.50 Å favour opposed spins, yet this order has 1/3 of them parallel. So a non-collinear order, which this search leaves out, is likely to be lower.", "In its magnetic order, a distortion shifts atoms by up to 0.05 Å, which is averaged out in the structure that is given.", "Without a U, the gap in r²SCAN of a compound with moments on an open d shell can be several times too narrow."]}}